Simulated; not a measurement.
{"formula": "TiTaGaC", "space_group": "P6_3mc", "property": "surface energy and work function", "of": {"face": "(1 0 -1 1)", "terminations": ["Ta, with C at 1.12 Å beneath it as cut", "Ga, with Ta at 0.45 Å and C at 1.07 Å beneath it as cut"]}, "method": {"name": "r²SCAN on a slab", "program": "dft", "known_error": "In our r²SCAN tests, work functions were 0.2 eV too low on average and up to 0.7 (37 faces of 16 crystals), and five elements' mean surface energies within 21% of measurement; compounds' are untested."}, "notes": ["The surface stress is rough: in our test on one face of a metal, it went from 0.8 to 1.9 N/m with the mesh and the thickness.", "The cut isn't flat, but goes round some atoms.", "The cut breaks 9.5 Ga–Ga (3.08 Å), 9.5 Ta–Ta (3.08 Å), 9.5 Ti–Ta (2.98 Å), 9.5 Ti–Ti (3.08 Å), 7.1 Ta–Ga (2.83 Å), 4.7 Ta–C (2.18 Å), 4.7 Ti–C (2.11 Å) and 4.7 Ti–Ga (2.79 Å) bonds per nm², for the two new faces together.", "The slab's two sides differ, so its energy and stress are their means, and any pair of numbers is in the order of the terminations.", "The slab is bare and stoichiometric. A learned potential (PET-OMat) chose its cut and starting positions, from which r²SCAN relaxed it, with its middle held. A reconstruction may have been missed, and no other thickness was tried.", "The values leave out spin–orbit coupling."], "structure": {"cell": {"a": 3.077, "c": 13.481}, "sites": [["Ti", "2b", "1/3", "2/3", 0], ["Ta", "2b", "1/3", "2/3", 0.3222], ["Ga", "2b", "1/3", "2/3", 0.6591], ["C", "2a", 0, 0, 0.4156]], "relaxed_in": "r²SCAN", "starting_structure": "a calculated one from the Open Quantum Materials Database", "slab": {"atoms": 32, "thickness_A": 10.5, "surface_cell": {"a": 3.08, "b": 13.83, "gamma": 83.6}}}, "values": {"mean_surface_energy_J_per_m2": 2.4, "work_function_eV": [3.81, 4.22], "mean_tensile_surface_stress_averaged_over_directions_N_per_m": 1.8, "outer_atoms_move_out_from_slab_middle_A": [{"Ta": -0.26}, {"Ga": -0.21}]}, "ground_state": {"method": "r²SCAN", "program": "dft", "energy_above_hull_meV_per_atom": 0, "magnetic_order": "none"}, "notes_on_the_results": {"notes": ["Another cut of this face gives 2.4 J/m², as the mean of its two sides."]}, "run_times": {"this_property": ["The learned potential PET-OMat, first guess at the structure, which DFT may not use (8 atoms): 8 s on 4 vCPUs (AMD EPYC).", "The learned potential PET-OMat, screening and relaxations of candidate slabs, 3 runs (at most 112 atoms): from 38 s (1 face) to 3.3 min (13 faces) on 16 vCPUs (Intel Xeon), summing to 4.8 min.", "r²SCAN relaxation in a fixed cell (8 atoms, 144 k-points, cell with vacuum, 4 steps): 20 s on 4 vCPUs (Intel Xeon).", "r²SCAN relaxation in a fixed cell, 3 runs (cell with vacuum, 6 steps): from 70 s (32 atoms, 36 k-points) to 4.6 min (64 atoms, 18 k-points) on 16 vCPUs (Intel Xeon), summing to 7.6 min.", "r²SCAN single point, 4 runs (8 atoms): from 21 s (324 k-points, cell with vacuum) to 3.0 min (1,800 k-points) on 4 vCPUs (Intel Xeon), summing to 5.9 min.", "r²SCAN single point, 4 runs: from 62 s (32 atoms, 90 k-points, cell with vacuum) to 5.2 min (64 atoms, 36 k-points, cell with vacuum) on 16 vCPUs (Intel Xeon), summing to 9.0 min.", "Together these used 6.1 vCPU-hours.", "These runs were for 4 cuts of its faces together."]}}